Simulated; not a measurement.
{"material": "amorphous In₈₂Zn₁₈ oxide", "family": "amorphous oxide semiconductors", "design": {"base": "In", "second": "Zn", "second_percent": 18, "third": null, "third_percent": 0, "fourth": null, "fourth_percent": 0}, "nominal_atomic_percent": {"In": 34.02, "O": 58.51, "Zn": 7.47}, "method": "The learned potential PET-MAD-S 1.6 cooled 6 melts of about 100 atoms (starting temperature 3100 to 3700 K) at 68 to 250 K/ps, with its pressure corrected to DFT's, to 45% of their starting temperature, and then to 300 K in a few ps. r²SCAN+rVV10 then relaxed each glass's atoms and volume at 0 K. Springs kept the hot anions from pairing. So fast a quench leaves more disorder than a real glass has, and the composition may really crystallise or unmix. VASP then calculated the cells in r²SCAN+rVV10 at one k-point, without spin. A cell counts as relaxed if no force is over 0.15 eV/Å. A learned potential proposes how the ions follow a strain or a field, and directions in which it slides are pinned. That can leave one cell's modulus a fifth too high. The moduli are Voigt's averages, an upper bound. Neighbours are counted within 1.32 times the cation's usual distance to its three nearest anions, and their means are over the cations. The mean bond length averages each kind of bond's median. The formation energy is from the elements' crystals and molecules, whose runs had their own cutoff and k-meshes, with no correction. The electrons' responses are plain r²SCAN's. ε∞ is from our DFT code, by perturbation theory on a 3×3×3 mesh, with the cells as VASP had relaxed them. The ions' part of κ is VASP's, with Born charges from a finite field at one k-point. The spectrum is VASP's, of independent electrons on a 3×3×3 mesh, with the empty bands raised by HSE06's shift. Tauc's line is fitted where α is 30,000 to 200,000 per cm, and no gap is given where it ends well below the cells' lowest transitions. The index is at 633 nm, from our DFT code's ε∞, with that spectrum's dispersion.", "check_against_measurements": {"summary": "Against measurements on dense films and bulk glasses of oxides and oxynitrides, this method's mean error, and its root-mean-square error in a change, were: density 1% low and 5% (45 cases); Young's modulus 18% low and 21% (29 cases); index 1% high and 3% (34 cases); dielectric constant κ 3% low and 37% (76 cases); Tauc gap 13% low and 23% (31 cases, and 1 with no value). Over amorphous materials of all sorts, they were 1% high and 2% for 50 bond lengths, and 1% high and 13% for 53 coordination numbers. No formation energy or thermal conductivity was compared. Those cases had ε∞ from VASP's finite field at one k-point, so the index and κ with our DFT code's ε∞ haven't been compared with measurements.", "properties": {"density": {"bar": "met", "least_change_taken_as_resolved": "12%"}, "Young's modulus": {"bar": "missed, with an error in a change of 21% (23% among films), against a bar of 11% and 64% for predicting no change", "least_change_taken_as_resolved": "26%"}, "refractive index": {"bar": "missed, with an error in a change of 4.1% among films, against a bar of 3.5% and 19% for predicting no change", "least_change_taken_as_resolved": "7%"}, "dielectric constant κ": {"bar": "missed, with an error in a change of 37% (45% among films), against a bar of 15% and 90% for predicting no change", "least_change_taken_as_resolved": "57%"}, "mean bond length": {"bar": "missed, with an error in a change of 2.7% among films, against a bar of 2% and 22% for predicting no change", "least_change_taken_as_resolved": "4%"}, "mean coordination number": {"bar": "missed, with an error in a change of 13% (15% among films), against a bar of 10% and 69% for predicting no change", "least_change_taken_as_resolved": "17%"}}}, "density_g_per_cm3": {"mean": 6.707, "standard_error": 0.045, "cells": 6}, "youngs_modulus_gpa": {"mean": 105.234, "standard_error": 2.678, "cells": 6}, "refractive_index": {"mean": 2.241, "standard_error": 0.007, "cells": 4}, "static_dielectric_constant": {"mean": 16.157, "standard_error": 0.458, "cells": 4}, "mean_coordination": {"mean": 5.382, "standard_error": 0.037, "cells": 6}, "mean_bond_length_angstrom": {"mean": 2.139, "standard_error": 0.002, "cells": 6}, "formation_energy_ev_per_atom": {"mean": -1.731, "standard_error": 0.009, "cells": 6}, "reuss_lower_bound_on_youngs_modulus_gpa": 95.862, "neighbours": {"In": {"O": {"number": 5.627, "median_distance_angstrom": 2.164}}, "O": {"In": {"number": 3.271, "median_distance_angstrom": 2.164}, "Zn": {"number": 0.547, "median_distance_angstrom": 1.989}}, "Zn": {"O": {"number": 4.267, "median_distance_angstrom": 1.989}}}, "notes_on_the_results": {"remarks": ["4 of the 6 melts showed Bragg peaks at first, and ended amorphous only when cooled again, faster.", "HSE06's highest filled and lowest empty levels at Γ, which may be a defect's, lie 1.88, 1.65, 1.93, 1.90 eV apart in the cells. It puts the six levels on each side of the gap 1.10 eV further apart, on average, than r²SCAN does.", "No Tauc gap is given, since the fitted line ends below the cells' lowest transitions.", "The cells' own indices are 2.234, 2.229, 2.262, 2.241, and those cells' mean density is 6.705 g/cm³.", "These cells' mean spectrum absorbs at the index's wavelength (α is about 4,000 cm⁻¹), so that figure is the real part."]}, "run_times": ["r²SCAN response to a field in our DFT code, 4 runs (99 to 101 atoms): 32 to 37 s each on one H100."]}